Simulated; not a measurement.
{"formula": "MgHgSe2", "space_group": "R3m", "property": "dielectric response", "method": {"name": "r²SCAN perturbation theory for the field, and r²SCAN+rVV10 finite displacements for the vibrations, at 0 K", "program": "dft", "known_error": "In our tests against measurements, in r²SCAN, electronic permittivities of main-group and closed-shell compounds were typically 4% too high (65 crystals), and static ones under 20 were 4% off (85, mostly measured at room temperature)."}, "notes": ["In our tests on crystals that have gaps under 1.5 eV and no Pb or Bi, the electronic permittivity was up to 40% off.", "The indices and the reflectance, at normal incidence, hold well below the gap and above the vibrations, and the polarisability is by Clausius and Mossotti's relation. A single permittivity is a mean over directions, and the single index and the reflectance follow from the mean electronic permittivity. The principal indices are listed lowest first, and the birefringence is their spread.", "Tensors have x along a and y in the plane of a and b, and a Born tensor is that of the atom at its site's listed position, with a row for each direction of the field. An element's sites are numbered in the structure's order.", "The listed frequencies are harmonic, at Γ and transverse, with each degenerate set given once. Stability away from Γ wasn't calculated.", "The static permittivity is for a cell that keeps its shape, so it leaves out any part from a piezoelectric strain.", "The values leave out spin–orbit coupling.", "The remaining notes are on the crystal's structure and ground state.", "Without spin–orbit coupling, a narrow gap in r²SCAN+rVV10 of a compound of Sb, Te, Hg or Tl can be too wide as well as too narrow."], "caution": "Some of these results are doubtful; see the notes after them.", "values": {"static_permittivity": 12.9, "electronic_permittivity": 7.18, "ionic_permittivity": 5.72, "refractive_index": 2.68, "principal_refractive_indices": [2.554, 2.741, 2.741], "birefringence": 0.187, "reflectance_below_the_gap": 0.208, "electronic_polarisability_Å3_per_formula_unit": 17.7, "static_permittivity_tensor": [[14.0, 0, 0], [0, 14.0, 0], [0, 0, 10.7]], "electronic_permittivity_tensor": [[7.52, 0, 0], [0, 7.52, 0], [0, 0, 6.52]], "born_charges_e": [{"site": "Mg", "mean": 1.96, "tensor": [[1.82, 0, 0], [0, 1.82, 0], [0, 0, 2.23]]}, {"site": "Hg", "mean": 2.71, "tensor": [[2.9, 0, 0], [0, 2.9, 0], [0, 0, 2.33]]}, {"site": "Se1", "mean": -2.06, "tensor": [[-1.96, 0, 0], [0, -1.96, 0], [0, 0, -2.28]]}, {"site": "Se2", "mean": -2.6, "tensor": [[-2.76, 0, 0], [0, -2.76, 0], [0, 0, -2.27]]}], "infrared_active_frequencies_cm-1": [31, 116, 141, 170, 276, 276], "permittivity_that_each_adds": [1.61, 0.64, 2.0, 0.23, 0.51, 0.73], "other_optical_frequencies_cm-1": [], "highest_polar_longitudinal_frequency_cm-1": 310}, "structure": {"cell": {"a": 4.284, "c": 20.745}, "sites": [["Mg", "3a", 0, 0, 0], ["Hg", "3a", 0, 0, 0.4967], ["Se", "3a", 0, 0, 0.3684], ["Se", "3a", 0, 0, 0.876]], "relaxed_in": "r²SCAN+rVV10", "starting_structure": "a calculated one from the Alexandria database"}, "ground_state": {"method": "r²SCAN+rVV10", "program": "dft", "energy_above_hull_meV_per_atom": 36, "magnetic_order": "none"}, "notes_on_the_results": {"notes": ["The least direct gap is only 0.64 eV in r²SCAN, whose gaps are usually too narrow, so the electronic permittivity and the figures that follow from it may be too large. In our tests r²SCAN's ε∞ was 7% above measurement in GaAs, but 29% in Cu₂O, whose band edge has d states.", "Of the 5.72 that the ions add to the mean permittivity, 2.00 comes from the vibration at 141 cm⁻¹ (kinetic energy 79% Se and 21% Hg), 1.61 from that at 31 cm⁻¹ (56% Se, 27% Hg and 17% Mg) and 0.73 from that at 276 cm⁻¹ (76% Mg and 24% Se). The polar vibrations' mean frequency, weighted by what each adds and taken over inverse squares, is 55 cm⁻¹.", "The lowest optical vibration's kinetic energy is 56% Se, 27% Hg and 17% Mg, and the highest one's 76% Mg and 24% Se."]}, "run_times": {"this_property": ["r²SCAN+rVV10 finite-difference Γ-point phonons with their ground state (4 atoms, 392 k-points): 31 s on 16 vCPUs (AMD EPYC).", "r²SCAN DFPT permittivity and Born charges with their ground state (4 atoms, 392 k-points, 392-point k-mesh for the density and further k-points of its own for the field's response): 15 s on 16 vCPUs (AMD EPYC).", "Together these used 12 vCPU-minutes."]}}